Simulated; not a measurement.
{"property": "hyperfine couplings of a paramagnetic defect, as ESR and ENDOR would see them", "host": "4H-SiC", "formula": "SiC", "defect": "an interstitial Ru", "symbol": "Ru_i", "charge": 1, "spin_S": "1/2", "method": "Every coupling is calculated by DFT, and not measured, in the plane-wave PAW program VASP 6.6.1 (a patched build), with the tensors as in Szász, Hornos, Marsman and Gali (Phys. Rev. B 88, 075202). Each is under its method's name: the screened hybrid HSE06; DD-PBE0, an unscreened hybrid with a share of 1/ε∞ = 0.151 of exact exchange (with ε∞ from r²SCAN in our DFT code); the meta-GGA r²SCAN; or the GGA PBEsol. With less exact exchange a trapped carrier tends to spread further. The cell has 160 sites, on r²SCAN's lattice from our DFT code, with the Γ point alone, a cutoff of 400 eV and the PAW files C, Ru_sv_GW and Si_GW. The starting structure and the spin came from an earlier search over sites, shapes and spins, in r²SCAN and HSE06 in our DFT code. HSE06 relaxed it at that spin, aiming at forces under 0.05 eV/Å. Each method was then made self-consistent at that one structure and spin, from HSE06's orbitals. To show the one k-point's error, which is probably smaller in the hybrids, PBEsol was also run on a 2×2×2 Monkhorst–Pack mesh. The contact term includes VASP's perturbative term for the core's polarisation at C and Ru, which VASP finds with a GGA's potential in every method. It leaves out the frozen core's polarisation at Si. The calculation is scalar-relativistic, with no spin–orbit coupling, and so has no g shift and no orbital term. It has no vibrations either. Nuclear spins, moments and abundances are from EasySpin's table, after Stone (IAEA INDC(NDS)-0658 and 0650).", "lab_check": "For transition-metal guests' own nuclei, the method missed its check against 28 measured couplings: HSE06's median error in a coupling's size was 39%, with 8 within 30%. DD-PBE0's was 39%, r²SCAN's 51% and PBEsol's 48%. Even the 16 d³ and d⁵ ions of V to Fe, which have little orbital moment, were all too small in size in HSE06, by 30 to 57%. The 5 d⁷ and d⁸ ions of Co, Ni and Cu, whose orbital term is left out, were all too large, by 15 to 216%. For nuclei other than transition-metal guests' own, the method passed its check against 73 measured couplings of 45 centres: HSE06's median error in a coupling's size was 7%, with 65 within 30%. DD-PBE0's was 7%, r²SCAN's 10% and PBEsol's 19%. HSE06's median error in 16 measured quadrupole couplings' sizes was 8%, and 58 of 71 centres had the point group of their source's model. Signs weren't checked, and many of the measured values were read from abstracts or from others' tables. Another 8 measured centres have no finished calculation.", "known_error": "In tests in HSE06 on a few centres, the largest coupling of the atom with the most spin changed by up to 7% in a cell twice as large (5 centres, in SiC, AlN, Si₃N₄ and HfO₂), by up to 3% with a higher cutoff and finer grids (9 centres), and by under 1% when relaxed further (10). In the first two of those tests, weaker couplings changed by up to 11% and 6%. All of those were at the Γ point. For five more centres in smaller cells of InGaZnO₄, In₂O₃ and ZnO, three of them at a mean-value point, the higher cutoff and finer grids changed none by over 4%. In narrower gaps the spin reaches further, and the errors are larger: for Se⁺ in Si, in PBEsol, 512 sites on a mesh changed the nearest Si's coupling by about 20%, and a weaker one by over a factor of two. Each PAW file was tested on a few small radicals or free ions, against all-electron X2C in PySCF in the same functional, with the coupling's operator by our own code. Each isotope below has VASP's error in a for the worst test with s-like spin, and for the worst with pure p or d spin, whose a comes from polarisation alone, where there was such a test. Those errors are percentages of the all-electron HSE06 value, and a positive one lies on the side away from zero. With p or d spin, much of r²SCAN's and PBEsol's difference from HSE06 in a is this error in the core's treatment, so b and the atoms' spins compare the functionals more fairly. The field gradients weren't tested in that way. Quadrupole couplings of B, Zn, Ga, Ge and In may be somewhat off. Searching 47 defects again, with three times the random moves, found a state that was over 0.1 eV lower at 5 of their 154 stable charges (3%), all in oxides.", "definitions": "Couplings are for H = S·A·I, with the state's whole spin S, and include the sign of the isotope's magnetic moment. The isotropic part a is the contact term. The axial part b is half of the dipolar principal value of largest size, so an axial tensor has a + 2b along its axis and a − b across it. At g = 2, 28.0 MHz splits a line by 1 mT. Vzz is the electric field gradient's principal value of largest size, and η is |Vxx − Vyy|/|Vzz|. In the methods other than HSE06, b and Vzz are from the principal values whose axes lie nearest to HSE06's. An atom's spin is the net spin, in electrons, of all the space that is nearer to it than to any other atom, so a vacancy's is shared among its neighbours. The parts by angular momentum are those within its PAW sphere, which misses much of a diffuse orbital and can take in some of a neighbour's. Places are in Å from the defect's middle. They and the axes are in the Cartesian frame of the primitive cell below. A small v is a vacancy.", "notes": ["Spin lies in the d shell of Ru. Except in high-spin d⁵ and octahedral d³, the missing orbital term can change its couplings by up to a factor of three, or even their sign.", "A list of an atom's neighbours stops at twelve, so more can lie within its range of lengths.", "The quadrupole coupling of Ru may be somewhat off, through its PAW file."], "structure_in_HSE06": {"in_words": "One Ru lies between the sites, with 6 Si at 2.14 to 2.63 Å and 6 C at 2.19 to 2.35 Å.", "atoms_as_element_x_y_z_spin": ["Ru 0.00 0.00 0.00 0.55", "Si 1.72 0.99 -0.80 0.03", "Si -0.07 -2.01 -0.81 0.03", "Si -1.77 0.94 -0.82 0.03", "C -1.61 0.88 1.19 0.00", "C -0.04 -1.83 1.19 0.00", "C 1.59 0.92 1.22 0.03", "C -0.03 1.77 -1.36 0.01", "C 1.52 -0.91 -1.35 0.01", "C -1.63 -0.94 -1.41 0.07", "Si -0.01 1.81 1.83 0.01", "Si 1.56 -0.92 1.83 0.01", "Si -1.63 -0.94 1.84 0.01"]}, "spin_on_all_atoms_by_element": {"HSE06": {"C": 0.17, "Ru": 0.55, "Si": 0.28}, "DD-PBE0": {"C": 0.19, "Ru": 0.5, "Si": 0.31}, "r²SCAN": {"C": 0.18, "Ru": 0.51, "Si": 0.31}, "PBEsol": {"C": 0.23, "Ru": 0.39, "Si": 0.38}, "PBEsol on the mesh": {"C": 0.25, "Ru": 0.41, "Si": 0.34}}, "isotopes": {"¹⁰¹Ru": {"I": "5/2", "γ/2π_MHz/T": -2.195, "Q_barn": 0.46, "natural_abundance_percent": 17.06, "tests_on_radicals": {"with pure d spin": {"all_electron_a_in_HSE06_MHz": 149, "VASP's_error_percent": {"HSE06": 1, "r²SCAN": 4, "PBEsol": 0}}}}, "²⁹Si": {"I": "1/2", "γ/2π_MHz/T": -8.465, "natural_abundance_percent": 4.6832, "tests_on_radicals": {"with s-like spin": {"all_electron_a_in_HSE06_MHz": -416, "VASP's_error_percent": {"HSE06": 1, "r²SCAN": -5, "PBEsol": 2}}, "with pure p spin": {"all_electron_a_in_HSE06_MHz": -145, "VASP's_error_percent": {"HSE06": 3, "r²SCAN": -15, "PBEsol": 8}}, "VASP's_error_in_b_in_HSE06_percent": -1}}, "¹³C": {"I": "1/2", "γ/2π_MHz/T": 10.708, "natural_abundance_percent": 1.07, "tests_on_radicals": {"with s-like spin": {"all_electron_a_in_HSE06_MHz": 288, "VASP's_error_percent": {"HSE06": 1, "r²SCAN": 9, "PBEsol": 5}}, "with pure p spin": {"all_electron_a_in_HSE06_MHz": 83.2, "VASP's_error_percent": {"HSE06": 5, "r²SCAN": 40, "PBEsol": 19}}, "VASP's_error_in_b_in_HSE06_percent": 3}}}, "about_the_shells": "No symmetry was imposed on the runs. The approximate point group has those of the crystal's operations that keep the nearby atoms within 0.07 Å (0.2 Å in a flexible network, if its bonds match), and the main spins and their couplings within 15%, in HSE06 or on a mesh if one was run. Spins and tensors are averaged over it, since the supercell and its k-point often have less symmetry than the defect. Where they split like nuclei by more than that, the group found is too low. A shell is the nuclei of one element that lie about as far from the defect's middle and whose principal values match within about 5% of the largest, by symmetry or by chance. Its values are their mean, and its place, neighbours and axis are those of one of them. Only the defect's own atoms, those with the most spin and the most strongly coupled are given, and none that lies nearly as close to the defect's image in the next cell. The values are for one frozen structure, whose spin can be gathered on fewer atoms than ESR finds. A real centre that hops or tunnels between like distortions shows their average, and one on another of the host's sites may differ.", "approximate_point_group": "Cs", "shells": [{"nucleus": "¹⁰¹Ru", "count": 1, "role": "the defect's own and the one with the most spin in HSE06", "place_Å": "0.00 0.00 0.00", "neighbours": "6 Si at 2.14 to 2.63 Å and 6 C at 2.19 to 2.35 Å", "spin_on_each_atom": {"HSE06": 0.549, "DD-PBE0": 0.504, "r²SCAN": 0.506, "PBEsol": 0.391, "PBEsol on the mesh": 0.407}, "spin_in_its_sphere_in_HSE06": {"s": 0.002, "p": 0.001, "d": 0.543}, "isotropic_a_MHz": {"HSE06": 55.2, "DD-PBE0": 46.0, "r²SCAN": 69.3, "PBEsol": 21.0, "PBEsol on the mesh": 27.5}, "core's_part_of_a_in_HSE06_MHz": 15.6, "axial_b_MHz": {"HSE06": -26.2, "DD-PBE0": -24.4, "r²SCAN": -22.5, "PBEsol": -19.8, "PBEsol on the mesh": -20.3}, "principal_values_in_HSE06_MHz": [82.0, 80.8, 2.91], "axis_of_b_in_HSE06": "0.71 0.41 0.58", "quadrupole_coupling_eQVzz/h_MHz": {"HSE06": -106, "DD-PBE0": -95.5, "r²SCAN": -90.9, "PBEsol": -69.5, "PBEsol on the mesh": -71.0}, "η_in_HSE06": 0.19}, {"nucleus": "²⁹Si", "count": 1, "place_Å": "3.10 1.79 1.80", "from_the_nearest_atom_with_the_most_spin_Å": 4.01, "neighbours": "4 C at 1.84 to 1.88 Å", "spin_on_each_atom": {"HSE06": 0.029, "DD-PBE0": 0.029, "r²SCAN": 0.031, "PBEsol": 0.026, "PBEsol on the mesh": 0.026}, "spin_in_its_sphere_in_HSE06": {"s": 0.007, "p": 0.017, "d": 0.001}, "isotropic_a_MHz": {"HSE06": -68.2, "DD-PBE0": -64.8, "r²SCAN": -69.9, "PBEsol": -53.2, "PBEsol on the mesh": -51.7}, "axial_b_MHz": {"HSE06": -5.92, "DD-PBE0": -5.77, "r²SCAN": -6.02, "PBEsol": -5.23, "PBEsol on the mesh": -5.34}, "principal_values_in_HSE06_MHz": [-80.0, -62.4, -62.1], "axis_of_b_in_HSE06": "0.85 0.49 0.21"}, {"nucleus": "¹³C", "count": 1, "caution": "Some of these results are doubtful; see the notes after them.", "place_Å": "-1.63 -0.94 -1.41", "from_the_nearest_atom_with_the_most_spin_Å": 2.35, "neighbours": "4 Si at 1.86 to 1.98 Å and 1 Ru at 2.35 Å", "spin_on_each_atom": {"HSE06": 0.067, "DD-PBE0": 0.065, "r²SCAN": 0.065, "PBEsol": 0.062, "PBEsol on the mesh": 0.064}, "spin_in_its_sphere_in_HSE06": {"s": 0.005, "p": 0.023}, "isotropic_a_MHz": {"HSE06": 34.1, "DD-PBE0": 25.4, "r²SCAN": 28.8, "PBEsol": 9.62, "PBEsol on the mesh": 19.1}, "core's_part_of_a_in_HSE06_MHz": -4.38, "axial_b_MHz": {"HSE06": 5.63, "DD-PBE0": 5.46, "r²SCAN": 5.59, "PBEsol": 4.98, "PBEsol on the mesh": 5.21}, "principal_values_in_HSE06_MHz": [45.4, 28.8, 28.2], "axis_of_b_in_HSE06": "0.70 0.40 0.59", "notes_on_the_results": {"caution": ["Between the one k-point and the mesh, PBEsol differs by over a third in this shell's largest hyperfine coupling, so every method is rough there."]}}, {"nucleus": "²⁹Si", "count": 1, "place_Å": "-1.63 -0.94 1.84", "from_the_nearest_atom_with_the_most_spin_Å": 2.63, "neighbours": "4 C at 1.86 to 1.93 Å and 1 Ru at 2.63 Å", "spin_on_each_atom": {"HSE06": 0.008, "DD-PBE0": 0.009, "r²SCAN": 0.008, "PBEsol": 0.01, "PBEsol on the mesh": 0.009}, "spin_in_its_sphere_in_HSE06": {"s": 0.004, "p": 0.003}, "isotropic_a_MHz": {"HSE06": -36.6, "DD-PBE0": -40.2, "r²SCAN": -39.7, "PBEsol": -47.3, "PBEsol on the mesh": -38.6}, "axial_b_MHz": {"HSE06": -1.46, "DD-PBE0": -1.47, "r²SCAN": -1.38, "PBEsol": -1.43, "PBEsol on the mesh": -1.4}, "principal_values_in_HSE06_MHz": [-39.5, -35.2, -35.0], "axis_of_b_in_HSE06": "0.67 0.39 -0.63"}, {"nucleus": "²⁹Si", "count": 1, "place_Å": "-1.59 -0.92 -3.28", "from_the_nearest_atom_with_the_most_spin_Å": 3.76, "neighbours": "4 C at 1.88 Å", "spin_on_each_atom": {"HSE06": 0.022, "DD-PBE0": 0.023, "r²SCAN": 0.023, "PBEsol": 0.025, "PBEsol on the mesh": 0.021}, "spin_in_its_sphere_in_HSE06": {"s": 0.003, "p": 0.003, "d": 0.005}, "isotropic_a_MHz": {"PBEsol": -33.8, "PBEsol on the mesh": -22.3}, "axial_b_MHz": {"HSE06": -2.01, "DD-PBE0": -1.92, "r²SCAN": -2.18, "PBEsol": -1.53, "PBEsol on the mesh": -1.43}, "principal_values_in_HSE06_MHz": [-30.1, -24.4, -23.9], "axis_of_b_in_HSE06": "-0.57 -0.33 0.75"}, {"nucleus": "¹³C", "count": 1, "place_Å": "1.59 0.92 1.22", "from_the_nearest_atom_with_the_most_spin_Å": 2.21, "neighbours": "4 Si at 1.84 to 2.02 Å and 1 Ru at 2.21 Å", "spin_on_each_atom": {"HSE06": 0.031, "DD-PBE0": 0.031, "r²SCAN": 0.031, "PBEsol": 0.033, "PBEsol on the mesh": 0.034}, "spin_in_its_sphere_in_HSE06": {"s": 0.002, "p": 0.007}, "isotropic_a_MHz": {"HSE06": 16.0, "DD-PBE0": 12.9, "r²SCAN": 16.1, "PBEsol": 8.27, "PBEsol on the mesh": 10.8}, "core's_part_of_a_in_HSE06_MHz": -1.07, "axial_b_MHz": {"HSE06": 3.1, "DD-PBE0": 3.12, "r²SCAN": 3.22, "PBEsol": 3.09, "PBEsol on the mesh": 3.1}, "principal_values_in_HSE06_MHz": [22.2, 13.4, 12.5], "axis_of_b_in_HSE06": "0.80 0.46 0.37"}, {"nucleus": "²⁹Si", "count": 1, "place_Å": "1.72 0.99 -0.80", "from_the_nearest_atom_with_the_most_spin_Å": 2.14, "neighbours": "4 C at 1.78 to 2.02 Å and 1 Ru at 2.14 Å", "spin_on_each_atom": {"HSE06": 0.033, "DD-PBE0": 0.036, "r²SCAN": 0.036, "PBEsol": 0.039, "PBEsol on the mesh": 0.04}, "spin_in_its_sphere_in_HSE06": {"s": 0.001, "p": 0.018, "d": -0.001}, "isotropic_a_MHz": {"HSE06": -3.99, "DD-PBE0": -4.14, "r²SCAN": -11.7, "PBEsol": -4.59, "PBEsol on the mesh": -4.54}, "axial_b_MHz": {"HSE06": -6.51, "DD-PBE0": -6.76, "r²SCAN": -6.84, "PBEsol": -6.75, "PBEsol on the mesh": -6.64}, "principal_values_in_HSE06_MHz": [-17.0, 3.16, 1.89], "axis_of_b_in_HSE06": "0.26 0.15 0.95"}, {"nucleus": "²⁹Si", "count": 2, "place_Å": "-0.07 -2.01 -0.81", "from_the_nearest_atom_with_the_most_spin_Å": 2.17, "neighbours": "4 C at 1.78 to 2.01 Å and 1 Ru at 2.17 Å", "spin_on_each_atom": {"HSE06": 0.034, "DD-PBE0": 0.037, "r²SCAN": 0.038, "PBEsol": 0.044, "PBEsol on the mesh": 0.037}, "spin_in_its_sphere_in_HSE06": {"p": 0.018}, "isotropic_a_MHz": {"HSE06": -0.87, "DD-PBE0": -1.69, "r²SCAN": -9.83, "PBEsol": -3.71, "PBEsol on the mesh": -2.62}, "axial_b_MHz": {"HSE06": -6.44, "DD-PBE0": -6.81, "r²SCAN": -6.81, "PBEsol": -7.2, "PBEsol on the mesh": -6.13}, "principal_values_in_HSE06_MHz": [-13.7, 6.1, 5.03], "axis_of_b_in_HSE06": "0.84 0.01 0.54"}], "agreement_between_methods": {"about": "Each is against HSE06. The overlap is 1 − Σ|s − s′|/Σ(|s| + |s′|) over all atoms, and is 1 where their spins are the same. The counts and the mean are over the shells above that have a principal value of 5 MHz or more in HSE06, and the mean is of the changes' sizes, in the principal value whose axis lies nearest to that of HSE06's largest.", "DD-PBE0": {"overlap_of_the_atoms'_spins": 0.95, "shells_with_the_same_sign_of_a": "8 of 8", "same_strongest_shell": false, "mean_change_in_the_largest_principal_value_percent": 11}, "r²SCAN": {"overlap_of_the_atoms'_spins": 0.95, "shells_with_the_same_sign_of_a": "8 of 8", "same_strongest_shell": true, "mean_change_in_the_largest_principal_value_percent": 21}, "PBEsol": {"overlap_of_the_atoms'_spins": 0.83, "shells_with_the_same_sign_of_a": "8 of 8", "same_strongest_shell": false, "mean_change_in_the_largest_principal_value_percent": 31}}, "host_crystal": {"space_group": "P6_3mc", "primitive_cell_Å": ["3.0779 0.0000 0.0000", "-1.5390 2.6655 0.0000", "0.0000 0.0000 10.0772"], "supercell_matrix": [[0, 4, 0], [2, -1, -1], [-5, -2, 0]], "nearest_image_Å": 12.3}, "run_times": ["a rough start in PBEsol or PBEsol+U, an HSE06 relaxation, and the couplings in HSE06 and then in the three other methods, and in PBEsol on a mesh, in VASP (161 atoms): 5,395 s on 16 vCPUs (Intel Xeon)."]}